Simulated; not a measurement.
{"formula": "SrAg2FeF8", "space_group": "P2/m", "property": "altermagnetism and spin splitting", "method": {"name": "r²SCAN+U (U = 2.5 eV on Fe)", "program": "dft", "known_error": "Its classing of a given order agreed with a second analysis for all 137 antiferromagnets in our tests, so it is as sure as the calculated order and structure."}, "notes": ["The remaining notes are on the crystal's structure and ground state.", "r²SCAN+U can choose the wrong magnetic order, or give one to a crystal that really has none."], "caution": "The crystal's structure or ground state is in some doubt; see the notes after the results.", "values": {"is_altermagnet": false, "largest_spin_moment_within_a_sphere_μB": 4.08}, "structure": {"cell": {"a": 4.524, "b": 7.098, "c": 5.365, "beta": 95.77}, "sites": [["Ag", "2i", 0, 0.2602, 0], ["Sr", "1g", 0.5, 0, 0.5], ["Fe", "1h", 0.5, 0.5, 0.5], ["F", "2m", 0.0268, 0, 0.2402], ["F", "2n", 0.1283, 0.5, 0.2758], ["F", "4o", 0.3924, 0.2948, 0.7139]], "relaxed_in": "r²SCAN+U (U = 2.5 eV on Fe)", "starting_structure": "a calculated one from the Alexandria database"}, "ground_state": {"method": "r²SCAN+U", "program": "dft", "energy_above_hull_meV_per_atom": 59, "magnetic_order": "antiferromagnetic"}, "notes_on_the_results": {"notes": ["In the calculated order, spins are opposed in all of the Fe–Fe pairs at 4.52 Å and in all at 5.37 Å. The real crystal's pattern can be another.", "It isn't an altermagnet, since a translation takes one spin's atoms to the other's, which makes the two spins' bands the same at every k-point. None of the orders that were searched is one.", "The remaining notes are on the crystal's structure and ground state.", "The crystal has moments on Ag, which has no U, and in our tests on such compounds the gap in r²SCAN+U was typically a third of HSE06's."]}}